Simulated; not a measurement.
{"formula": "Sc2Mn2GeSiC", "space_group": "Cm", "property": "surface energy and work function", "of": {"face": "(2 0 -1)", "terminations": ["Si, with Mn at 0.31 Å beneath it as cut", "Ge, with Mn at 0.33 Å beneath it as cut"]}, "method": {"name": "r²SCAN on a slab", "program": "dft", "known_error": "In our r²SCAN tests on four faces of Fe and Ni, work functions were 0.25 to 1.0 eV too low, and Fe's mean surface energy matched measurement; other magnets' are untested."}, "notes": ["The slab was started in the crystal's magnetic order, and no other was tried at the face.", "The surface stress is rough: in our test on one face of a metal, it went from 0.8 to 1.9 N/m with the mesh and the thickness.", "The moments are sizes, for each element's outermost atoms, however deep those lie. Each is within a sphere whose radius is about 0.4 of its atom's shortest bond, so a change in that bond at the face changes the value by that alone.", "The slab's two sides differ, so its energy and stress are their means, and any pair of numbers is in the order of the terminations.", "The slab is bare and stoichiometric. A learned potential (PET-OMat) chose its cut and starting positions, from which r²SCAN relaxed it, with its middle held. A reconstruction may have been missed, and no other thickness was tried.", "The remaining notes are on the crystal's structure and ground state.", "r²SCAN can give a metal moments that are too large, or that the real one lacks, and can choose the wrong order."], "structure": {"cell": {"a": 10.533, "b": 3.614, "c": 6.738, "beta": 125.88}, "sites": [["Sc", "2a", 0, 0, 0], ["Sc", "2a", 0.1285, 0, 0.5582], ["Mn", "2a", 0.361, 0, 0.1905], ["Mn", "2a", 0.7627, 0, 0.3547], ["Ge", "2a", 0.4268, 0, 0.6178], ["Si", "2a", 0.7077, 0, 0.9451], ["C", "2a", 0.5618, 0, 0.2762]], "relaxed_in": "r²SCAN", "starting_structure": "a calculated one from the Open Quantum Materials Database", "slab": {"atoms": 21, "thickness_A": 15.4, "surface_cell": {"a": 3.61, "b": 5.9, "gamma": 72.2}}}, "values": {"mean_surface_energy_J_per_m2": 1.62, "work_function_eV": [4.65, 4.67], "mean_tensile_surface_stress_averaged_over_directions_N_per_m": 0.8, "outer_atoms_move_out_from_slab_middle_A": [{"Si": -0.04}, {"Ge": 0.0}], "moment_within_spheres_of_topmost_atoms_μB": [{"Mn": 2.82}, {"Mn": 2.91}], "their_moment_within_spheres_in_the_crystal_μB": [{"Mn": 2.06}, {"Mn": 2.35}]}, "ground_state": {"method": "r²SCAN", "program": "dft", "energy_above_hull_meV_per_atom": 24, "magnetic_order": "ferrimagnetic"}, "notes_on_the_results": {"notes": ["The cut breaks 9.9 Mn–Mn (2.63 Å), 9.9 Sc–Ge (2.99 Å), 9.9 Sc–Mn (3.22 to 3.24 Å), 9.9 Sc–Si (3.02 Å), 4.9 Ge–Si (2.44 Å), 4.9 Mn–Ge (2.54 Å) and 4.9 Mn–Si (2.47 Å) bonds per nm², for the two new faces together."]}, "run_times": {"this_property": ["The learned potential PET-OMat, first guess at the structure, which DFT may not use (7 atoms): 11 s on 4 vCPUs (AMD EPYC).", "The learned potential PET-OMat, screening and relaxations of candidate slabs, 3 runs (at most 96 atoms): from 31 s (1 face) to 2.8 min (13 faces) on 16 vCPUs, summing to 3.9 min.", "r²SCAN relaxation in a fixed cell, 3 runs (spin-polarised, cell with vacuum): from 38 s (14 atoms, 100 k-points, 5 steps) to 2.2 min (42 atoms, 30 k-points, 6 steps) on 16 vCPUs (AMD EPYC), summing to 3.6 min.", "r²SCAN single point, 6 runs (spin-polarised): from 50 s (14 atoms, 225 k-points, cell with vacuum) to 2.5 min (42 atoms, 63 k-points, cell with vacuum) on 16 vCPUs, summing to 12 min.", "Together these used 5.1 vCPU-hours.", "These runs were for 3 cuts of its faces together."]}}